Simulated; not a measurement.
{"formula": "Nb6VSn", "space_group": "Pm-3", "property": "magnetic ordering temperature, exchange couplings and magnons", "method": {"name": "r²SCAN linear response, with a classical Monte Carlo", "program": "The DFT code and UppASD 6.0.2"}, "notes": ["The spins are turned slightly, with all the electrons free to relax, and the energy is mapped on E = −Σ J e·e over pairs of unit vectors, so a positive J favours parallel spins.", "The Curie–Weiss temperature is much rougher than an ordering temperature, and can have the wrong sign where couplings compete.", "A coupling's neighbours are the number of such pairs that an atom of its first site has, on average.", "The values leave out spin–orbit coupling.", "The remaining notes are on the crystal's structure and ground state.", "r²SCAN can give a metal moments that are too large, or that the real one lacks, and can choose the wrong order."], "caution": "Some of these results are doubtful; see the notes after them.", "values": {"curie_temperature_K": 307, "mean_field_temperature_K": 406, "curie_weiss_temperature_K": 406, "model_keeps_the_order": true, "magnon_bandwidth_meV": 497, "mean_spins_with_what_they_induce_μB": {"V": 0.68}, "chief_couplings": [{"pair": "V–V", "distance_Å": 5.24, "neighbours": 6, "J_meV": 14.6}, {"pair": "V–V", "distance_Å": 7.41, "neighbours": 12, "J_meV": 1.3}, {"pair": "V–V", "distance_Å": 9.07, "neighbours": 8, "J_meV": -0.4}, {"pair": "V–V", "distance_Å": 10.47, "neighbours": 6, "J_meV": 0.7}]}, "structure": {"cell": {"a": 5.237}, "sites": [["Nb", "6f", 0.2401, 0, 0.5], ["V", "1a", 0, 0, 0], ["Sn", "1b", 0.5, 0.5, 0.5]], "relaxed_in": "r²SCAN", "starting_structure": "a calculated one from the Alexandria database"}, "ground_state": {"method": "r²SCAN", "program": "dft", "energy_above_hull_meV_per_atom": 6, "magnetic_order": "ferromagnetic"}, "notes_on_the_results": {"notes": ["In this calculation it is a metal.", "All of one atom's couplings add up to: V +105 meV. The model fades them out between 12 and 24 Å, and each sum is of the faded ones, though the chief couplings are given whole.", "In the model this order is stable against every small turn, so no spiral, canting or other order lies lower.", "Moments this small change their size as they turn, which the model leaves out, so the temperatures may be wrong by a factor of two or more.", "The magnons are from linear spin-wave theory without anisotropy, and the stiffness D of ħω = Dq² is 1490 meV Å². That is an exchange stiffness A of 2.8 pJ/m. But the long waves depend too much on distant couplings for that to be given as a value. The higher magnons would be broadened by the electrons' spin flips. The model holds these small moments at a fixed size, so its magnons may be far off.", "The response is on a k-mesh of 686 points, with a smearing of 0.1 eV.", "A metal's distant couplings converge slowly. In our test on 142 metals of up to 16 atoms, by the force theorem, a k-mesh 1.5 times as fine, with the couplings faded out by 36 Å, changed the mean-field temperature by a median 1%. It changed those stiffnesses and magnon speeds that we would give as values by a median 3%, and one in ten by over 14%, and it reversed the order's stability against small turns in 9 of the metals."]}, "run_times": {"this_property": ["r²SCAN single point (8 atoms, 5×5×5 k-mesh, spin-polarised, light settings): 7 s on 4 vCPUs (Intel Xeon).", "r²SCAN single point with exchange couplings (8 atoms, 686 k-points, spin-polarised): 5.5 min on 4 vCPUs (Intel Xeon).", "UppASD, classical Heisenberg Monte Carlo temperature scan with the model's ground state and spin waves (1 spin and 218 couplings per cell, supercells of some thousands of spins): 4.3 min on 2 vCPUs (AMD EPYC).", "Together these used 31 vCPU-minutes."]}}